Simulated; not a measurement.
{"material": "amorphous SiO₂/largely crystalline HfO₂ with an oxide layer of Pb", "family": "dipole layers between amorphous silica and largely crystalline hafnia", "design": {"dopant": "Pb", "codopant": null, "share": 50}, "added_cations_1e14_per_cm2": {"Pb": 7.26}, "method": "Learned potentials made this structure. NEP89 quenched the two films, and PET-MAD relaxed them, and then, with every mass set to 25 u, melted the middle of the stack at 5000 K, held it at 3200 K for 4.5 ps, cooled it to 1400 K in 9 ps and then to 100 K, and relaxed it. r²SCAN at 500 eV (PAW, Γ point, dipole correction) then relaxed it for up to 12 steps, towards 0.12 eV/Å. Atoms tagged 0 stayed where the potentials put them, and those tagged 2 moved as one body. The undoped stacks' and crystalline oxides' values were calculated beforehand in the DFT code, with the same PAW files. A threshold shift is the vacuum step of a blank, which is the same stack with a layer of HfO₂, less this stack's.", "check_against_measurements": "This method missed its check: for six elements, differences between mean shifts were 0.32 V off, where 0.25 was allowed and predicting no change gives 0.44. That supports a large change's direction, and not its size. The other quantities are unchecked. No measured shift was compared for Pb.", "limits": "There is no silicon channel, gate metal or fixed charge, and the layer was put at the interface by hand. The potentials have no explicit long-range electrostatics. PET-MAD's energies favour large dipoles more than r²SCAN's do, so it probably exaggerates differences between layers. The slab's free faces can set its gap. The melt's height is fixed by an assumed volume for each oxide, which the added thickness mostly repeats.", "note": "This is one small glass. Its step scatters from glass to glass by 0.6 to 1.2 V, depending on the layer, so only the mean of many is a prediction. A state's shares are as the DFT code divides it among the atoms, and another division would give other shares.", "zero_of_the_shifts": "The blank only adds HfO₂ to HfO₂, which should shift nothing, yet its vacuum step lies 0.26 ± 0.05 V from that of the stack with no layer, for an unknown cause. So the zero of these shifts is unsure by about that much, and those from the blank were mostly more negative than the measured ones.", "threshold_shift_of_all_cells_V": {"mean": -0.876, "standard_error": 0.071, "cells": 128, "mean_from_the_stack_with_no_layer": -0.611}, "r2SCAN": {"vacuum_step_hafnia_less_silica_eV": -0.842, "slab_gap_eV": 3.161, "highest_filled_state_shares": {"O": 0.75, "Si": 0.0, "Hf": 0.02, "Pb": 0.22}, "lowest_empty_state_shares": {"O": 0.34, "Si": 0.01, "Hf": 0.03, "Pb": 0.62}, "threshold_shift_V": -0.185, "largest_force_left_eV_per_angstrom": 0.062, "dopants": {"Pb": {"effective_coordination_number": 3.15, "oxygen_bond_angstrom": 2.284, "share_of_its_oxygens_on_Si": 0.32, "share_of_its_oxygens_on_Hf": 0.68}}, "Si_O_Si_bridges": 45, "oxygens_on_one_Si": 6, "O_O_bonds": 0}, "structure_from_the_learned_potentials": {"cell_angstrom": [10.5, 10.5, 30.0], "elements": "O Si O Si O O O O O O Si O Si O O O O Si O Si O O O Si O O Si O O O O Si Si Si O O Si O Si O O O O O O O Si Si Si O Si O Si Si O Si O O O O Si O Si Si O O O O O O Si O O Hf O O O O O O O Hf O O Hf O O Hf Hf Hf Hf O O O O O Hf O O O O O Hf O Hf Hf Hf O Hf O Hf Hf O O O Hf O Hf Hf O O O O Hf O O O O O O Hf O O Hf O O Hf O O Hf Hf O O O O Pb O Pb Pb Pb Pb Pb Pb O Pb O O O O O", "tags": "1000110001011011010110111001100111110001110011100010011110000100000001001121121222111222111222112121122121211221121121122122122221122211211222111111111111111111", "positions_angstrom": [[1.156, 3.074, 10.549], [8.499, 0.38, 6.635], [6.005, 5.307, 8.227], [9.253, 5.872, 7.17], [8.936, 1.849, 14.396], [7.074, 3.595, 9.977], [2.183, 1.842, 8.416], [8.112, 10.235, 8.078], [0.698, 2.908, 6.495], [6.235, 9.041, 9.583], [9.8, 2.844, 7.342], [10.326, 6.615, 10.823], [0.971, 1.812, 9.528], [5.594, 0.103, 7.609], [3.153, 2.465, 12.052], [0.506, 2.104, 12.849], [1.512, 9.627, 8.084], [6.4, 8.145, 10.928], [10.091, 1.973, 8.679], [9.132, 7.384, 9.985], [4.554, 3.926, 10.239], [7.318, 10.379, 5.623], [6.926, 0.993, 9.929], [4.542, 3.305, 11.787], [6.586, 9.003, 12.273], [7.854, 5.862, 6.338], [1.434, 7.113, 6.321], [0.733, 8.768, 12.038], [2.829, 8.562, 9.996], [1.994, 0.681, 6.055], [9.397, 4.352, 7.709], [0.833, 7.144, 11.992], [10.37, 9.856, 11.183], [1.615, 3.029, 12.114], [0.395, 6.562, 13.448], [3.643, 9.166, 12.403], [5.011, 2.874, 6.42], [5.503, 6.865, 6.12], [4.252, 7.87, 6.128], [7.675, 7.145, 10.682], [2.443, 6.837, 11.809], [0.788, 0.465, 10.432], [9.069, 6.907, 8.433], [4.816, 9.271, 5.412], [9.496, 8.976, 10.135], [4.971, 7.3, 11.026], [7.123, 2.258, 10.894], [2.5, 8.381, 8.476], [2.096, 2.129, 6.811], [8.59, 2.023, 6.613], [3.519, 8.004, 11.33], [5.71, 4.23, 5.839], [5.738, 3.947, 9.103], [1.202, 5.332, 14.237], [0.245, 4.526, 15.227], [9.449, 1.61, 12.885], [9.473, 0.073, 12.341], [1.685, 7.072, 7.94], [0.053, 6.23, 6.202], [9.991, 10.393, 6.329], [1.025, 9.971, 6.554], [4.814, 4.312, 12.973], [6.66, 10.376, 8.79], [6.28, 5.552, 6.626], [3.852, 8.416, 7.594], [5.303, 1.534, 5.538], [3.381, 3.003, 6.386], [5.571, 2.79, 7.965], [1.128, 8.597, 5.726], [1.124, 7.919, 17.012], [5.718, 0.02, 5.986], [2.946, 6.941, 5.635], [2.825, 10.389, 18.861], [8.107, 9.182, 19.505], [6.39, 9.19, 22.768], [9.623, 8.015, 18.822], [3.307, 2.518, 18.598], [6.387, 3.944, 22.77], [6.296, 2.744, 18.86], [8.14, 3.617, 24.581], [8.14, 8.869, 24.581], [4.638, 5.058, 23.063], [2.469, 6.015, 15.014], [1.172, 0.084, 20.935], [10.024, 1.298, 20.526], [9.888, 9.192, 22.765], [1.146, 1.175, 24.528], [8.138, 10.306, 23.055], [3.167, 7.581, 16.606], [2.845, 1.389, 20.334], [8.033, 4.016, 19.073], [9.892, 1.217, 22.574], [4.64, 1.175, 24.527], [2.886, 3.945, 22.77], [9.716, 5.182, 18.914], [8.87, 3.056, 17.343], [4.64, 10.305, 23.056], [6.362, 5.235, 18.891], [1.137, 3.615, 24.588], [8.105, 7.746, 20.856], [4.639, 7.756, 20.624], [6.389, 6.468, 22.578], [2.888, 7.721, 24.16], [8.071, 5.22, 20.888], [2.888, 2.468, 24.155], [4.649, 3.921, 19.31], [9.889, 2.471, 24.156], [4.87, 6.524, 16.16], [0.964, 9.023, 18.684], [1.134, 8.868, 24.582], [1.139, 5.056, 23.063], [9.913, 6.539, 20.4], [4.611, 0.055, 20.822], [2.891, 1.222, 22.568], [8.123, 0.058, 20.99], [2.832, 6.568, 20.387], [4.634, 3.615, 24.584], [6.38, 6.57, 20.466], [4.662, 9.204, 19.223], [9.892, 3.94, 22.769], [8.132, 1.178, 24.525], [1.14, 5.391, 20.937], [1.145, 6.428, 24.532], [1.137, 10.308, 23.055], [2.856, 9.033, 15.288], [2.893, 6.471, 22.576], [2.887, 9.196, 22.773], [9.888, 6.467, 22.578], [8.14, 6.427, 24.534], [9.765, 0.02, 18.962], [6.376, 1.412, 20.413], [6.387, 1.218, 22.569], [4.64, 8.865, 24.581], [6.39, 7.719, 24.16], [8.342, 2.491, 20.335], [1.032, 2.487, 20.02], [9.889, 7.724, 24.157], [4.665, 5.254, 20.924], [3.072, 5.238, 18.865], [6.387, 2.47, 24.153], [8.141, 5.057, 23.061], [4.639, 6.425, 24.538], [1.129, 7.809, 20.304], [4.598, 2.553, 20.787], [4.679, 9.106, 17.116], [0.686, 9.1, 15.091], [6.456, 10.445, 19.009], [8.636, 3.995, 15.27], [5.196, 10.326, 13.271], [6.479, 7.898, 16.563], [9.12, 0.875, 16.765], [3.107, 0.71, 16.733], [4.482, 6.27, 13.78], [6.497, 7.949, 18.839], [1.2, 3.992, 18.216], [3.04, 7.887, 18.662], [1.678, 4.41, 12.951], [5.764, 2.177, 11.835], [8.446, 2.356, 11.818], [0.852, 0.21, 16.801]]}, "structure_after_r2SCAN": {"cell_angstrom": [10.5, 10.5, 30.0], "elements": "O Si O Si O O O O O O Si O Si O O O O Si O Si O O O Si O O Si O O O O Si Si Si O O Si O Si O O O O O O O Si Si Si O Si O Si Si O Si O O O O Si O Si Si O O O O O O Si O O Hf O O O O O O O Hf O O Hf O O Hf Hf Hf Hf O O O O O Hf O O O O O Hf O Hf Hf Hf O Hf O Hf Hf O O O Hf O Hf Hf O O O O Hf O O O O O O Hf O O Hf O O Hf O O Hf Hf O O O O Pb O Pb Pb Pb Pb Pb Pb O Pb O O O O O", "tags": "1000110001011011010110111001100111110001110011100010011110000100000001001121121222111222111222112121122121211221121121122122122221122211211222111111111111111111", "positions_angstrom": [[1.165, 3.066, 10.534], [8.499, 0.38, 6.635], [6.005, 5.307, 8.227], [9.253, 5.872, 7.17], [8.909, 1.754, 14.331], [7.078, 3.594, 9.97], [2.183, 1.842, 8.416], [8.112, 10.235, 8.078], [0.698, 2.908, 6.495], [6.259, 9.034, 9.578], [9.8, 2.844, 7.342], [10.366, 6.595, 10.78], [0.972, 1.805, 9.521], [5.594, 0.103, 7.609], [3.163, 2.409, 12.029], [0.522, 2.052, 12.821], [1.512, 9.627, 8.084], [6.426, 8.132, 10.919], [10.091, 1.973, 8.679], [9.155, 7.37, 9.981], [4.562, 3.912, 10.245], [7.318, 10.379, 5.623], [6.927, 0.996, 9.91], [4.556, 3.249, 11.778], [6.618, 8.972, 12.271], [7.854, 5.862, 6.338], [1.434, 7.113, 6.321], [0.774, 8.743, 11.982], [2.838, 8.548, 9.987], [1.994, 0.681, 6.055], [9.397, 4.352, 7.709], [0.87, 7.118, 11.952], [10.397, 9.83, 11.149], [1.63, 2.981, 12.093], [0.415, 6.52, 13.389], [3.675, 9.209, 12.322], [5.011, 2.874, 6.42], [5.503, 6.865, 6.12], [4.252, 7.87, 6.128], [7.703, 7.133, 10.68], [2.481, 6.825, 11.785], [0.808, 0.452, 10.411], [9.069, 6.907, 8.433], [4.816, 9.271, 5.412], [9.517, 8.96, 10.102], [4.998, 7.292, 10.997], [7.139, 2.251, 10.878], [2.5, 8.381, 8.476], [2.096, 2.129, 6.811], [8.59, 2.023, 6.613], [3.552, 7.999, 11.31], [5.71, 4.23, 5.839], [5.738, 3.947, 9.103], [1.157, 5.264, 14.19], [0.168, 4.458, 15.136], [9.467, 1.559, 12.838], [9.486, 0.025, 12.3], [1.685, 7.072, 7.94], [0.053, 6.23, 6.202], [9.991, 10.393, 6.329], [1.025, 9.971, 6.554], [4.824, 4.222, 12.993], [6.66, 10.376, 8.79], [6.28, 5.552, 6.626], [3.852, 8.416, 7.594], [5.303, 1.534, 5.538], [3.381, 3.003, 6.386], [5.571, 2.79, 7.965], [1.128, 8.597, 5.726], [1.274, 7.984, 16.957], [5.718, 0.02, 5.986], [2.946, 6.941, 5.635], [2.961, 9.859, 18.73], [8.27, 8.545, 19.364], [6.514, 8.501, 22.65], [9.865, 7.404, 18.847], [3.415, 1.952, 18.514], [6.511, 3.254, 22.651], [6.418, 2.127, 18.761], [8.264, 2.928, 24.462], [8.263, 8.18, 24.463], [4.761, 4.369, 22.945], [2.423, 5.901, 14.994], [1.282, -0.64, 20.76], [10.128, 0.665, 20.402], [10.012, 8.502, 22.646], [1.27, 0.486, 24.41], [8.262, 9.617, 22.936], [3.202, 7.313, 16.501], [2.99, 0.79, 20.235], [8.136, 3.424, 18.97], [10.015, 0.528, 22.455], [4.764, 0.486, 24.409], [3.01, 3.256, 22.652], [9.82, 4.592, 18.814], [8.917, 2.644, 17.192], [4.764, 9.616, 22.937], [6.479, 4.643, 18.756], [1.261, 2.926, 24.47], [8.216, 7.121, 20.737], [4.783, 7.117, 20.511], [6.513, 5.779, 22.46], [3.012, 7.032, 24.041], [8.18, 4.571, 20.784], [3.012, 1.779, 24.037], [4.788, 3.32, 19.208], [10.013, 1.782, 24.038], [4.866, 6.103, 16.014], [1.174, 8.5, 18.919], [1.258, 8.179, 24.464], [1.262, 4.367, 22.944], [10.05, 5.895, 20.322], [4.729, -0.582, 20.716], [3.015, 0.532, 22.449], [8.284, -0.602, 20.858], [2.98, 5.909, 20.294], [4.758, 2.926, 24.465], [6.512, 5.956, 20.356], [4.795, 8.597, 19.131], [10.016, 3.251, 22.65], [8.256, 0.489, 24.407], [1.275, 4.691, 20.798], [1.269, 5.739, 24.413], [1.261, 9.618, 22.936], [3.063, 8.778, 15.158], [3.017, 5.782, 22.457], [3.011, 8.507, 22.655], [10.012, 5.778, 22.46], [8.264, 5.738, 24.415], [9.943, -0.557, 18.785], [6.512, 0.78, 20.297], [6.511, 0.529, 22.451], [4.764, 8.176, 24.463], [6.514, 7.03, 24.042], [8.482, 1.848, 20.179], [1.167, 1.834, 19.963], [10.013, 7.034, 24.039], [4.803, 4.606, 20.82], [3.22, 4.626, 18.755], [6.511, 1.781, 24.035], [8.264, 4.368, 22.942], [4.763, 5.736, 24.419], [1.297, 7.132, 20.385], [4.729, 1.92, 20.679], [4.817, 8.577, 17.063], [0.892, 9.077, 14.975], [6.591, 9.83, 18.912], [8.599, 3.818, 15.285], [5.222, 10.235, 13.335], [6.57, 7.341, 16.45], [9.308, 0.55, 16.535], [3.265, 0.475, 16.638], [4.461, 6.188, 13.722], [6.636, 7.343, 18.727], [1.307, 3.395, 18.16], [3.102, 7.316, 18.626], [1.689, 4.367, 12.911], [5.793, 2.149, 11.824], [8.487, 2.325, 11.763], [1.042, 0.489, 16.306]]}, "run_times": ["melt and quench of 2 cells with the learned potential PET-MAD, 64 runs (160 atoms): 1,930 to 5,071 s each on 4 vCPUs (AMD EPYC, Intel Xeon).", "r²SCAN relaxation, 128 runs (160 atoms): 90 to 915 s each on 16 vCPUs (AMD EPYC, Intel Xeon).", "HSE06 single point, 4 runs (160 atoms): 415 to 471 s each on 16 vCPUs (AMD EPYC)."]}